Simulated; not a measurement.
{"material": "amorphous SiO₂/largely crystalline HfO₂ with an oxide layer of 75% La and 25% Mg", "family": "dipole layers between amorphous silica and largely crystalline hafnia", "design": {"dopant": "La", "codopant": "Mg", "share": 25}, "added_cations_1e14_per_cm2": {"La": 5.44, "Mg": 1.81}, "method": "Learned potentials made this structure. NEP89 quenched the two films, and PET-MAD relaxed them, and then, with every mass set to 25 u, melted the middle of the stack at 5000 K, held it at 3200 K for 4.5 ps, cooled it to 1400 K in 9 ps and then to 100 K, and relaxed it. r²SCAN at 500 eV (PAW, Γ point, dipole correction) then relaxed it for up to 12 steps, towards 0.12 eV/Å. Atoms tagged 0 stayed where the potentials put them, and those tagged 2 moved as one body. The undoped stacks' and crystalline oxides' values were calculated beforehand in the DFT code, with the same PAW files. A threshold shift is the vacuum step of a blank, which is the same stack with a layer of HfO₂, less this stack's.", "check_against_measurements": "This method missed its check: for six elements, differences between mean shifts were 0.32 V off, where 0.25 was allowed and predicting no change gives 0.44. That supports a large change's direction, and not its size. The other quantities are unchecked.", "limits": "There is no silicon channel, gate metal or fixed charge, and the layer was put at the interface by hand. The potentials have no explicit long-range electrostatics. PET-MAD's energies favour large dipoles more than r²SCAN's do, so it probably exaggerates differences between layers. The slab's free faces can set its gap. The melt's height is fixed by an assumed volume for each oxide, which the added thickness mostly repeats.", "note": "This is one small glass. Its step scatters from glass to glass by 0.6 to 1.2 V, depending on the layer, so only the mean of many is a prediction. A state's shares are as the DFT code divides it among the atoms, and another division would give other shares.", "zero_of_the_shifts": "The blank only adds HfO₂ to HfO₂, which should shift nothing, yet its vacuum step lies 0.26 ± 0.05 V from that of the stack with no layer, for an unknown cause. So the zero of these shifts is unsure by about that much, and those from the blank were mostly more negative than the measured ones.", "threshold_shift_of_all_cells_V": {"mean": -0.544, "standard_error": 0.069, "cells": 126, "mean_from_the_stack_with_no_layer": -0.279}, "r2SCAN": {"vacuum_step_hafnia_less_silica_eV": -1.425, "slab_gap_eV": 4.101, "highest_filled_state_shares": {"O": 0.95, "Si": 0.0, "Hf": 0.04, "La": 0.01, "Mg": 0.0}, "lowest_empty_state_shares": {"O": 0.47, "Si": 0.02, "Hf": 0.17, "La": 0.31, "Mg": 0.04}, "threshold_shift_V": 0.322, "largest_force_left_eV_per_angstrom": 0.991, "dopants": {"La": {"effective_coordination_number": 5.24, "oxygen_bond_angstrom": 2.425, "share_of_its_oxygens_on_Si": 0.5, "share_of_its_oxygens_on_Hf": 0.46}, "Mg": {"effective_coordination_number": 4.31, "oxygen_bond_angstrom": 2.011, "share_of_its_oxygens_on_Si": 0.43, "share_of_its_oxygens_on_Hf": 0.43}}, "Si_O_Si_bridges": 42, "oxygens_on_one_Si": 12, "O_O_bonds": 0}, "structure_from_the_learned_potentials": {"cell_angstrom": [10.5, 10.5, 29.0], "elements": "O Si O Si O O Si Si O Si O Si O O O O Si O O O O Si Si O O O Si O O O O O Si O O O O Si O O O O Si O O Si Si Si O O O Si O O Si O O O O O O Si Si O O O O O Si Si Si Si O O O O O Hf O Hf O Hf O O O O Hf O O O Hf O O O Hf Hf O O O O O Hf O O O Hf O O O O O Hf Hf Hf Hf Hf Hf O O Hf O O O O Hf Hf O Hf O O Hf O Hf O O O O Hf Hf Hf O O O O La O La O O O Mg La La La O O O O O O Mg La O", "tags": "1100011110000011101010000110011010101000100101000000110010011111111111001212111211112212122112111112212212221221121221222122121222221111221212111111111111111111111", "positions_angstrom": [[2.883, 0.507, 12.673], [7.544, 4.775, 13.02], [5.775, 4.204, 5.497], [0.482, 7.724, 6.141], [7.397, 4.171, 7.507], [2.695, 3.719, 9.944], [6.8, 1.231, 10.552], [4.243, 0.227, 11.761], [8.296, 0.328, 14.417], [7.151, 4.893, 6.06], [1.87, 5.605, 8.376], [2.647, 4.184, 8.386], [4.549, 8.046, 6.398], [10.038, 4.964, 7.372], [6.898, 2.519, 9.586], [5.616, 6.218, 11.033], [5.815, 7.169, 9.795], [0.224, 9.252, 5.596], [7.352, 7.795, 9.849], [6.677, 8.81, 7.511], [8.042, 1.271, 11.639], [1.114, 0.074, 6.049], [10.056, 5.0, 5.741], [2.691, 8.866, 8.302], [0.391, 0.531, 7.417], [1.325, 1.458, 14.505], [2.305, 4.174, 11.454], [0.072, 7.45, 7.716], [1.223, 1.496, 5.268], [10.018, 5.926, 9.793], [0.246, 1.588, 12.168], [8.544, 4.627, 5.236], [3.23, 8.896, 9.842], [0.797, 4.043, 5.26], [2.447, 2.962, 12.493], [3.434, 2.932, 5.552], [6.898, 10.352, 9.711], [5.918, 7.465, 7.03], [4.088, 4.281, 7.651], [10.306, 6.548, 5.258], [4.759, 8.35, 9.853], [8.363, 1.619, 7.602], [0.286, 5.98, 8.397], [0.798, 4.714, 11.63], [2.669, 10.062, 6.102], [4.155, 3.501, 15.733], [9.507, 0.617, 8.224], [7.537, 9.067, 8.857], [5.611, 6.534, 8.322], [2.092, 7.518, 6.089], [8.942, 9.605, 8.329], [4.738, 3.371, 6.455], [7.602, 6.237, 13.764], [9.835, 1.102, 9.746], [7.131, 2.637, 7.992], [1.788, 3.089, 7.514], [8.592, 4.804, 11.758], [5.706, 2.26, 7.225], [6.842, 6.506, 6.093], [7.848, 3.531, 14.033], [5.413, 1.403, 11.447], [9.626, 0.739, 11.318], [4.846, 5.764, 12.395], [5.166, 9.824, 12.74], [3.342, 5.295, 11.97], [3.586, 10.431, 10.318], [5.915, 4.556, 12.747], [2.316, 8.19, 10.935], [1.698, 1.613, 12.949], [9.963, 5.623, 11.38], [1.808, 2.898, 5.876], [3.081, 8.616, 6.736], [2.982, 8.829, 14.835], [2.114, 8.939, 23.76], [8.88, 2.531, 19.554], [5.614, 8.937, 23.755], [5.294, 7.53, 16.113], [0.431, 6.84, 19.6], [0.107, 7.989, 17.751], [3.865, 2.54, 23.322], [3.514, 2.948, 19.052], [4.008, 1.04, 19.588], [9.143, 5.405, 16.334], [10.426, 0.267, 17.847], [3.867, 4.009, 21.931], [7.366, 4.008, 21.94], [5.33, 4.078, 18.692], [2.123, 6.496, 23.704], [2.149, 7.888, 19.611], [0.364, 4.012, 21.943], [7.364, 2.535, 23.326], [10.138, 8.145, 14.786], [5.666, 0.001, 20.186], [9.114, 6.495, 23.711], [3.799, 6.858, 19.696], [0.218, 1.306, 19.503], [2.71, 3.45, 16.481], [9.732, 9.716, 11.756], [2.088, 5.331, 20.102], [2.118, 3.688, 23.751], [7.368, 1.283, 21.74], [5.831, 9.091, 17.378], [3.873, 6.538, 21.745], [0.357, 1.286, 21.745], [4.522, 6.976, 13.412], [5.617, 5.127, 22.228], [0.362, 9.258, 21.946], [7.367, 6.536, 21.749], [3.843, 5.538, 18.114], [3.863, 9.257, 21.939], [9.112, 3.687, 23.759], [9.25, 4.123, 18.186], [2.164, 4.239, 18.254], [3.866, 7.789, 23.332], [0.086, 6.768, 16.147], [0.364, 7.791, 23.339], [9.114, 5.128, 22.235], [2.086, 0.507, 20.001], [5.616, 1.244, 23.692], [7.365, 7.788, 23.336], [3.863, 1.283, 21.74], [4.206, 10.374, 17.93], [7.367, 9.255, 21.941], [5.616, 6.493, 23.705], [9.12, 9.254, 18.324], [0.363, 2.54, 23.33], [7.204, 5.04, 18.271], [5.615, 10.371, 22.222], [0.366, 6.538, 21.754], [9.112, 8.939, 23.764], [2.113, 10.375, 22.228], [5.612, 3.686, 23.752], [7.384, 6.7, 19.525], [8.565, 2.825, 16.894], [5.54, 10.104, 15.572], [9.096, 7.902, 19.846], [2.113, 1.248, 23.696], [9.113, 10.375, 22.229], [7.389, 1.167, 19.63], [2.118, 5.128, 22.229], [7.381, 10.405, 18.0], [9.111, 1.245, 23.703], [7.629, 7.836, 17.693], [5.585, 5.474, 20.167], [6.804, 5.593, 15.915], [0.599, 2.993, 18.472], [8.559, 8.523, 13.288], [5.452, 3.498, 16.786], [9.142, 5.396, 19.96], [4.451, 4.89, 15.015], [4.887, 8.69, 14.325], [6.33, 1.319, 14.016], [1.707, 7.772, 13.104], [2.997, 0.302, 15.867], [9.133, 10.49, 20.083], [0.551, 5.509, 17.994], [1.729, 6.322, 15.197], [4.288, 2.11, 14.91], [10.092, 6.935, 12.28], [5.472, 7.844, 19.112], [3.638, 6.6, 15.384], [9.546, 2.06, 15.128], [5.862, 2.414, 19.542]]}, "structure_after_r2SCAN": {"cell_angstrom": [10.5, 10.5, 29.0], "elements": "O Si O Si O O Si Si O Si O Si O O O O Si O O O O Si Si O O O Si O O O O O Si O O O O Si O O O O Si O O Si Si Si O O O Si O O Si O O O O O O Si Si O O O O O Si Si Si Si O O O O O Hf O Hf O Hf O O O O Hf O O O Hf O O O Hf Hf O O O O O Hf O O O Hf O O O O O Hf Hf Hf Hf Hf Hf O O Hf O O O O Hf Hf O Hf O O Hf O Hf O O O O Hf Hf Hf O O O O La O La O O O Mg La La La O O O O O O Mg La O", "tags": "1100011110000011101010000110011010101000100101000000110010011111111111001212111211112212122112111112212212221221121221222122121222221111221212111111111111111111111", "positions_angstrom": [[2.921, 0.546, 12.586], [8.046, 4.431, 13.132], [5.775, 4.204, 5.497], [0.482, 7.724, 6.141], [7.397, 4.171, 7.507], [2.772, 3.776, 9.966], [6.788, 1.246, 10.51], [4.285, 0.207, 11.705], [8.421, 0.122, 14.414], [7.151, 4.893, 6.06], [1.87, 5.605, 8.376], [2.647, 4.184, 8.386], [4.549, 8.046, 6.398], [10.038, 4.964, 7.372], [6.897, 2.552, 9.58], [5.965, 5.863, 10.869], [5.863, 7.035, 9.826], [0.224, 9.252, 5.596], [7.329, 7.816, 9.863], [6.677, 8.81, 7.511], [8.022, 1.291, 11.605], [1.114, 0.074, 6.049], [10.056, 5.0, 5.741], [2.691, 8.866, 8.302], [0.391, 0.531, 7.417], [1.349, 1.368, 14.448], [2.557, 4.247, 11.508], [0.072, 7.45, 7.716], [1.223, 1.496, 5.268], [10.059, 5.757, 9.791], [0.265, 1.418, 12.109], [8.544, 4.627, 5.236], [3.225, 8.806, 9.856], [0.797, 4.043, 5.26], [2.299, 3.008, 12.465], [3.434, 2.932, 5.552], [6.865, 10.365, 9.675], [5.918, 7.465, 7.03], [4.088, 4.281, 7.651], [10.306, 6.548, 5.258], [4.634, 8.01, 10.071], [8.363, 1.619, 7.602], [0.286, 5.98, 8.397], [1.236, 5.141, 11.672], [2.669, 10.062, 6.102], [4.241, 3.491, 15.423], [9.507, 0.617, 8.224], [7.537, 9.067, 8.857], [5.611, 6.534, 8.322], [2.092, 7.518, 6.089], [8.942, 9.605, 8.329], [4.738, 3.371, 6.455], [8.156, 5.865, 13.897], [9.82, 1.116, 9.733], [7.131, 2.637, 7.992], [1.788, 3.089, 7.514], [9.098, 4.473, 11.869], [5.706, 2.26, 7.225], [6.842, 6.506, 6.093], [8.239, 3.105, 14.046], [5.404, 1.42, 11.394], [9.579, 0.692, 11.279], [5.37, 5.529, 12.352], [5.202, 9.805, 12.67], [3.815, 5.067, 12.084], [3.714, 10.324, 10.251], [6.411, 4.309, 12.78], [2.218, 8.256, 10.947], [1.674, 1.586, 12.883], [10.185, 5.564, 11.375], [1.808, 2.898, 5.876], [3.081, 8.616, 6.736], [3.142, 8.559, 14.633], [2.227, 8.831, 23.478], [9.164, 2.432, 19.589], [5.727, 8.829, 23.474], [5.325, 7.484, 16.053], [0.539, 6.732, 19.358], [0.158, 7.792, 17.517], [3.978, 2.431, 23.04], [3.573, 2.854, 18.774], [4.151, 0.958, 19.348], [9.182, 4.974, 16.272], [10.504, 0.123, 17.568], [3.98, 3.901, 21.649], [7.48, 3.9, 21.658], [5.39, 3.957, 18.437], [2.236, 6.388, 23.423], [2.233, 7.789, 19.376], [0.477, 3.904, 21.662], [7.477, 2.427, 23.045], [10.15, 7.967, 14.672], [5.81, -0.077, 19.862], [9.227, 6.387, 23.43], [3.872, 6.736, 19.424], [0.341, 1.186, 19.289], [2.824, 3.347, 16.196], [9.509, 9.65, 11.627], [2.208, 5.212, 19.821], [2.231, 3.58, 23.47], [7.482, 1.174, 21.459], [5.896, 9.077, 17.24], [3.986, 6.429, 21.464], [0.47, 1.178, 21.464], [5.491, 6.839, 13.284], [5.73, 5.018, 21.946], [0.475, 9.149, 21.664], [7.48, 6.427, 21.468], [3.896, 5.446, 17.797], [3.976, 9.149, 21.658], [9.226, 3.578, 23.478], [9.278, 3.975, 18.13], [2.216, 4.097, 17.952], [3.979, 7.68, 23.051], [0.004, 6.496, 15.984], [0.477, 7.682, 23.058], [9.228, 5.019, 21.954], [2.204, 0.407, 19.761], [5.729, 1.135, 23.41], [7.478, 7.679, 23.054], [3.976, 1.174, 21.458], [4.24, 10.305, 17.67], [7.48, 9.146, 21.66], [5.729, 6.385, 23.424], [9.196, 9.088, 18.09], [0.476, 2.431, 23.048], [7.247, 4.928, 18.071], [5.728, 10.263, 21.941], [0.48, 6.43, 21.472], [9.226, 8.83, 23.482], [2.226, 10.266, 21.947], [5.725, 3.577, 23.471], [7.424, 6.612, 19.283], [8.283, 2.422, 17.317], [5.626, 10.025, 15.406], [9.175, 7.77, 19.64], [2.226, 1.139, 23.415], [9.226, 10.267, 21.948], [7.597, 1.214, 19.214], [2.231, 5.02, 21.948], [7.516, 10.229, 17.726], [9.224, 1.136, 23.421], [7.718, 7.661, 17.448], [5.628, 5.357, 19.891], [6.741, 5.599, 15.717], [0.64, 2.791, 18.061], [8.493, 8.34, 13.19], [5.536, 3.463, 16.484], [9.216, 5.272, 19.725], [4.453, 4.953, 14.809], [5.05, 8.541, 14.164], [6.542, 1.277, 13.877], [1.605, 7.675, 13.076], [3.228, 0.225, 15.524], [9.245, 10.39, 19.782], [0.601, 5.356, 17.824], [1.712, 6.156, 15.156], [4.425, 2.134, 14.56], [10.034, 6.947, 12.13], [5.567, 7.74, 18.929], [3.586, 6.604, 15.516], [9.642, 1.608, 15.487], [5.941, 2.332, 19.331]]}, "run_times": ["melt and quench of 2 cells with the learned potential PET-MAD, 64 runs (163 atoms): 2,056 to 5,463 s each on 4 vCPUs (AMD EPYC, Intel Xeon).", "r²SCAN relaxation, 126 runs (163 atoms): 130 to 1,142 s each on 16 vCPUs (AMD EPYC, Intel Xeon).", "HSE06 single point, 4 runs (163 atoms): 418 to 1,018 s each on 16 vCPUs (AMD EPYC, Intel Xeon)."]}